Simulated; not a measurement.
{"formula": "Y4GeO8", "space_group": "Pnma", "property": "point defect", "of": {"defect": "O vacancy", "site": ["O", "4c", 0.1214, 0.25, 0.7764]}, "method": {"name": "HSE06 supercell at one k-point, with the atoms held where r²SCAN left them after a search in PBEsol, and corrected for its size", "program": "VASP 6.6.1, with our DFT code for the band gap and the permittivities, and pydefect 0.10.1 for the correction", "known_error": "Seven anion vacancies' levels were 0.5 eV from measured ones on average."}, "notes": ["The remaining notes are on the crystal's structure and ground state.", "The gap in r²SCAN is typically 20 to 30% too narrow, by our tests."], "caution": "Some of these results are doubtful; see the notes after them.", "values": {"host_band_gap_eV": 5.0, "stable_charges": [2, 1, 0], "further_charges_may_be_stable": true, "transition_levels": [{"charges": "+2/+1", "above_valence_band_eV": 3.29, "below_conduction_band_eV": 1.72}, {"charges": "+1/0", "above_valence_band_eV": 4.07, "below_conduction_band_eV": 0.93}]}, "structure": {"cell": {"a": 18.201, "b": 7.098, "c": 5.438}, "sites": [["Y", "4c", 0.0202, 0.25, 0.0251], ["Y", "4c", 0.2157, 0.25, 0.0289], ["Y", "8d", 0.0975, 0.0067, 0.531], ["Ge", "4c", 0.3205, 0.25, 0.491], ["O", "4c", 0.1215, 0.25, 0.2767], ["O", "4c", 0.1214, 0.25, 0.7764], ["O", "4c", 0.3356, 0.25, 0.8132], ["O", "4c", 0.4016, 0.25, 0.3114], ["O", "8d", 0.0095, 0.5258, 0.2575], ["O", "8d", 0.2261, 0.5557, 0.8645]], "relaxed_in": "r²SCAN", "starting_structure": "a guess, made by putting other elements into another crystal's structure, and relaxing or resizing it with learned potentials"}, "ground_state": {"method": "r²SCAN", "program": "our DFT code", "energy_above_hull_meV_per_atom": 0, "magnetic_order": "none"}, "notes_on_the_results": {"notes": ["Charges from +2 to 0 were calculated, in a supercell of 104 atoms whose images lie 8.9 Å apart. There, at one mean-value k-point, away from Γ, VASP relaxed eight defect structures with PBEsol, and then, with r²SCAN, the best at each charge that the defect held. A relaxation stops, often at its first step in the second functional, once it is predicted to gain under 4 meV more in the first or 8 meV in the second, and that gain is counted. One that runs out of steps may have up to 50 meV left. The size correction (after Kumagai and Oba) uses a static permittivity of 11.3 to 15.3 by axis. Of three sites it is on the one that is lowest at a charge of +2, by 0.15 and 1.08 eV in PBEsol. Its other charges were started only there, and on another site its levels may differ. Of the six sites that O has, only three were calculated.", "VASP then ran HSE06 on three of the defect's structures and on the perfect cell, with the atoms held. Those are the states that were stable in r²SCAN or might become so, and the hybrid hasn't tested any other charge. The valence-band top is the perfect cell's highest level, moved by r²SCAN's step from its k-point to the true top, and the gap of 5.0 eV is HSE06's by our DFT code.", "As the Fermi level rises through the gap, the defect's charge goes from +2 to +1, then 0. (+2/+1) lies 3.29 eV above the valence-band top and 1.72 eV below the conduction-band bottom. (+1/0) lies 4.07 eV above the valence-band top and 0.93 eV below the conduction-band bottom. No negative state was found to be stable in the gap.", "Counting from the valence-band top, the study from r²SCAN's energies, in the same gap, has (+2/+1) at 3.18 eV; (+1/0) at 4.02 eV.", "At a charge of +2, its 4 nearest Y (at first 2.20 to 2.29 Å away) move about 0.2 Å outwards. At a charge of +1, with one unpaired electron and 79% of the atoms' spin on four Y, its 4 nearest Y (at first 2.20 to 2.29 Å away) move about 0.1 Å outwards. At a charge of 0, its 4 nearest Y (at first 2.20 to 2.29 Å away) move by under 0.05 Å on average.", "No run was made at a negative charge, since the search stops where PBEsol shows no level of the defect's own for more electrons, so such a state isn't ruled out.", "HSE06 often makes so wide a gap too narrow, by a few tenths of an eV or, in the widest, by over 2 eV, so levels may lie further from one edge or both than is given, and one just inside the true gap may be missed."]}, "run_times": {"this_property": ["Our DFT code, r²SCAN single point (52 atoms, 16 k-points): 28 s on 4 vCPUs (Intel Xeon).", "Our DFT code, HSE06 single point with band energies (52 atoms, 12 k-points, bands at 1 k-point): 2.0 min on 32 vCPUs (AMD EPYC).", "Our DFT code, r²SCAN single point with band energies (52 atoms, 24 k-points, bands at 4 k-points): 14 s on 16 vCPUs (AMD EPYC).", "Our DFT code, r²SCAN DFPT Γ-point phonons, permittivity and Born charges with their ground state (52 atoms, 16 k-points, further k-points of its own for the field's response): 5.3 min on 16 vCPUs (Intel Xeon).", "pydefect, finite-size charge corrections, 10 runs: 2 to 4 s each on 4 vCPUs, summing to 27 s.", "Its runs, timed or not, include those on the perfect crystal, and the semilocal search for the defect's structures."]}}